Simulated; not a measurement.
{"formula": "Ag2Pd3Te8", "space_group": "C2/m", "property": "relaxed structure and formation energy", "method": {"name": "r²SCAN+rVV10", "program": "dft"}, "notes": ["The values with spin–orbit coupling rest on a further run, with no atom moved. All the others leave it out.", "The hull is built from a list of measured and predicted phases of these elements, in the same method. Most of those were relaxed by a learned potential and then loosely by DFT, which in a few left the potential's cell as it was.", "In our tests the cohesive energies of 22 transition metals missed by 0.4 eV per atom on average, and a compound carries its elements' errors in proportion.", "The states at the Fermi level are averaged over about 0.1 eV.", "A label such as Pd1 counts that element's sites, in the structure's order.", "The formation energy is relative to fcc Ag, fcc Pd (ferromagnetic in r²SCAN+rVV10, unlike the real metal; the moments lower that metal by about 10 meV per Pd atom) and trigonal Te.", "Our list of phases has no other structure of this formula, so none was compared."], "values": {"formation_energy_eV_per_atom": -0.191, "energy_above_hull_meV_per_atom": 70, "cohesive_energy_eV_per_atom": 3.25, "band_gap_eV": 0.0, "states_at_fermi_level_per_eV_per_atom": 0.43, "unenhanced_sommerfeld_coefficient_mJ_per_K2_per_mol_of_atoms": 1.02, "density_g_per_cm3": 7.65, "volume_Å3_per_atom": 25.97, "magnetic_order": "none", "formation_energy_with_spin_orbit_eV_per_atom": -0.187, "band_gap_with_spin_orbit_eV": 0.0, "states_at_fermi_level_with_spin_orbit_per_eV_per_atom": 0.45, "dimensions_of_bonding": 3, "is_polar": false, "nearest_neighbours_Å": {"Pd–Te": 2.67, "Ag–Te": 2.77}, "neighbours": {"Ag": "5 Te (2 at 2.77, 1 at 2.81 and 2 at 2.86 Å) [distorted AgTe₅ square pyramid]", "Pd1": "6 Te (4 at 2.67 and 2 at 2.97 Å)", "Pd2": "6 Te (2 at 2.69, 2 at 2.72 and 2 at 2.74 Å) [PdTe₆ octahedron, angles 79 to 96°]", "Te1": "3 Pd (2 at 2.74 and 1 at 2.97 Å) and 1 Te at 2.96 Å", "Te2": "2 Pd at 2.69 Å, 1 Ag at 2.81 Å and 1 Te at 2.96 Å", "Te3": "2 Pd at 2.67 and 2.72 Å and 2 Ag at 2.77 and 2.86 Å"}, "shortest_distances_of_other_pairs_Å": {"Ag–Pd": 3.51, "Pd–Pd": 3.92}, "lowest_mixture_of_other_formulas": [{"formula": "PdTe2", "space_group": "P-3m1", "share_of_atoms": 0.692, "formation_energy_eV_per_atom": -0.349, "structure_is_from": "the Materials Project"}, {"formula": "Ag2Te", "space_group": "P2_1/c", "share_of_atoms": 0.231, "formation_energy_eV_per_atom": -0.081, "structure_is_from": "the Materials Project"}, {"formula": "Te", "share_of_atoms": 0.077}], "energy_above_that_mixture_meV_per_atom": 70}, "structure": {"cell": {"a": 11.136, "b": 8.065, "c": 7.589, "beta": 97.82}, "sites": [["Ag", "4i", 0.3086, 0, 0.9471], ["Pd", "2a", 0, 0, 0], ["Pd", "4h", 0, 0.2429, 0.5], ["Te", "4i", 0.134, 0, 0.366], ["Te", "4i", 0.37, 0, 0.5994], ["Te", "8j", 0.1178, 0.2311, 0.838]], "relaxed_in": "r²SCAN+rVV10", "before_relaxation": {"source": "a calculated one from the Alexandria database", "space_group": "C2/m", "cell": {"a": 11.726, "b": 8.141, "c": 7.588, "beta": 101.01}, "sites": [["Ag", "4i", 0.3101, 0, 0.9284], ["Pd", "2a", 0, 0, 0], ["Pd", "4h", 0, 0.2434, 0.5], ["Te", "4i", 0.1223, 0, 0.3683], ["Te", "4i", 0.3713, 0, 0.5858], ["Te", "8j", 0.118, 0.2284, 0.8486]]}}, "notes_on_the_results": {"notes": ["DFT reaches this structure both by itself and after a learned potential has taken the relaxation's first steps. No distortion of lower symmetry was looked for, except any that an order of spins or orbitals brings, so the crystal may be unstable against one.", "Through its 5 Te, Ag shares edges with 2 Ag and 1 Pd, and corners with 8 Pd. Through its 6 Te, Pd1 shares edges with 2 Ag and 4 Pd, and corners with 4 Ag. Through its 6 Te, Pd2 shares edges with 4 Pd, and corners with 6 Ag.", "No lower state came from starting with parallel or opposed spins."], "on_the_method": {"known_error": "On compounds with a large volume per atom in our tests, it missed measured formation enthalpies by 0.06 eV per atom and volumes by 1.7% on average. Its competing phases and elements may have used any of our builds. Put on one zero, their energies agreed within 0.13 meV per atom in nine of ten, but about one magnetic run in fifty ended in another state."}}, "run_times": {"relaxation_and_ground_state": ["The learned potential PET-MAD, first guess at the structure, which DFT may not use (13 atoms): 15 s on 4 vCPUs (AMD EPYC).", "r²SCAN+rVV10 single point, 2 runs (13 atoms, spin-polarised): 29 s (24 k-points) and 37 s (30 k-points) on 4 vCPUs (Intel Xeon).", "r²SCAN+rVV10 single point, 12 runs: from 7 s (13 atoms, 144 k-points, light settings) to 1.9 min (26 atoms, 72 k-points, spin-polarised, light settings) on 16 vCPUs, summing to 8.4 min.", "r²SCAN+rVV10 relaxation, 2 runs (13 atoms): 27 s (48 k-points, 7 steps) and 36 s (147 k-points, 8 steps) on 16 vCPUs (Intel Xeon).", "r²SCAN+rVV10 single point with band energies (13 atoms, 144 k-points, bands at 207 k-points): 20 s on 16 vCPUs (Intel Xeon).", "r²SCAN+rVV10 single point with density of states (13 atoms, 60 k-points, 480-point k-mesh for the density of states): 27 s on 16 vCPUs (Intel Xeon).", "r²SCAN+rVV10+SOC single point with density of states (13 atoms, 60 k-points, 480-point k-mesh for the density of states): 1.8 min on 16 vCPUs (Intel Xeon).", "Together these used 3.3 vCPU-hours."]}}